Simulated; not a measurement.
{"material": "amorphous SiO₂/largely crystalline HfO₂ with an oxide layer of 75% Ga and 25% Sc", "family": "dipole layers between amorphous silica and largely crystalline hafnia", "design": {"dopant": "Sc", "codopant": "Ga", "share": 75}, "added_cations_1e14_per_cm2": {"Ga": 5.44, "Sc": 1.81}, "method": "Learned potentials made this structure. NEP89 quenched the two films, and PET-MAD relaxed them, and then, with every mass set to 25 u, melted the middle of the stack at 5000 K, held it at 3200 K for 4.5 ps, cooled it to 1400 K in 9 ps and then to 100 K, and relaxed it. r²SCAN at 500 eV (PAW, Γ point, dipole correction) then relaxed it for up to 12 steps, towards 0.12 eV/Å. Atoms tagged 0 stayed where the potentials put them, and those tagged 2 moved as one body. The undoped stacks' and crystalline oxides' values were calculated beforehand in the DFT code, with the same PAW files. A threshold shift is the vacuum step of a blank, which is the same stack with a layer of HfO₂, less this stack's.", "check_against_measurements": "This method missed its check: for six elements, differences between mean shifts were 0.32 V off, where 0.25 was allowed and predicting no change gives 0.44. That supports a large change's direction, and not its size. The other quantities are unchecked. No measured shift was compared for Ga. Measured with Sc alone, in other stacks: −0.05 V for a whole film of its oxide, with fixed charge taken out (Adachi et al., ECS Transactions 11(4), 157, 2007).", "limits": "There is no silicon channel, gate metal or fixed charge, and the layer was put at the interface by hand. The potentials have no explicit long-range electrostatics. PET-MAD's energies favour large dipoles more than r²SCAN's do, so it probably exaggerates differences between layers. The slab's free faces can set its gap. The melt's height is fixed by an assumed volume for each oxide, which the added thickness mostly repeats.", "note": "This is one small glass. Its step scatters from glass to glass by 0.6 to 1.2 V, depending on the layer, so only the mean of many is a prediction. A state's shares are as the DFT code divides it among the atoms, and another division would give other shares.", "zero_of_the_shifts": "The blank only adds HfO₂ to HfO₂, which should shift nothing, yet its vacuum step lies 0.26 ± 0.05 V from that of the stack with no layer, for an unknown cause. So the zero of these shifts is unsure by about that much, and those from the blank were mostly more negative than the measured ones.", "threshold_shift_of_all_cells_V": {"mean": 0.043, "standard_error": 0.068, "cells": 127, "mean_from_the_stack_with_no_layer": 0.308}, "r2SCAN": {"vacuum_step_hafnia_less_silica_eV": -0.837, "slab_gap_eV": 3.956, "highest_filled_state_shares": {"Si": 0.0, "O": 0.96, "Hf": 0.04, "Ga": 0.0, "Sc": 0.0}, "lowest_empty_state_shares": {"Si": 0.04, "O": 0.52, "Hf": 0.15, "Ga": 0.19, "Sc": 0.11}, "threshold_shift_V": -0.643, "largest_force_left_eV_per_angstrom": 0.102, "dopants": {"Ga": {"effective_coordination_number": 4.51, "oxygen_bond_angstrom": 1.913, "share_of_its_oxygens_on_Si": 0.39, "share_of_its_oxygens_on_Hf": 0.74}, "Sc": {"effective_coordination_number": 4.99, "oxygen_bond_angstrom": 2.09, "share_of_its_oxygens_on_Si": 0.45, "share_of_its_oxygens_on_Hf": 0.64}}, "Si_O_Si_bridges": 41, "oxygens_on_one_Si": 14, "O_O_bonds": 0}, "structure_from_the_learned_potentials": {"cell_angstrom": [10.5, 10.5, 28.0], "elements": "Si O Si O O O O O O Si O O Si O O O Si O O O Si O O O Si O O O O O Si O Si Si Si Si Si Si O O O O O Si Si O O O Si O O Si O Si Si O O Si O Si O O O O Si O O O O O Si O O Hf O O O O O O O O Hf Hf O Hf O O Hf O O O O O O O O O Hf Hf Hf Hf Hf Hf Hf O Hf O O O O O Hf Hf Hf Hf O O O Hf O O O Hf O O O Hf O O O O O Hf Hf O O O O Hf O Hf O O Ga Sc O Ga O Ga O Sc O Ga Ga O O Ga O O O O O O", "tags": "00101001100001000111111100000101000011100011011011010110011001000110111021122122111211212121211222121211122111121121221122221122221212211212122111111111111111111111", "positions_angstrom": [[4.132, 8.754, 5.714], [2.688, 8.373, 5.013], [7.235, 0.179, 12.669], [7.721, 10.191, 6.076], [8.354, 1.146, 11.987], [3.812, 10.216, 6.322], [1.936, 1.716, 5.833], [1.026, 2.026, 12.9], [4.599, 8.822, 11.922], [5.612, 3.394, 6.426], [0.353, 2.418, 7.923], [10.269, 0.332, 6.429], [8.254, 7.881, 8.25], [9.4, 2.761, 10.125], [8.756, 3.938, 7.685], [3.432, 5.638, 8.133], [9.342, 2.672, 8.516], [1.51, 10.252, 9.851], [0.495, 5.749, 12.384], [6.859, 2.604, 10.33], [3.634, 7.589, 11.45], [6.926, 5.103, 9.661], [3.201, 3.504, 12.578], [1.412, 6.24, 9.749], [0.407, 1.832, 6.384], [3.043, 1.366, 8.102], [9.001, 9.326, 8.233], [4.945, 4.82, 6.003], [0.233, 7.231, 5.334], [10.357, 7.915, 11.222], [9.237, 6.753, 5.773], [3.489, 7.68, 9.818], [8.638, 3.799, 6.058], [2.546, 6.866, 8.758], [3.883, 5.871, 6.578], [1.753, 7.31, 5.86], [0.252, 6.345, 10.862], [2.46, 2.101, 12.162], [4.097, 0.183, 10.112], [9.83, 2.774, 5.557], [2.514, 5.866, 5.682], [5.71, 3.415, 8.031], [8.371, 3.69, 12.393], [1.236, 3.235, 16.01], [7.04, 8.724, 5.857], [4.742, 4.036, 10.54], [1.242, 4.186, 14.742], [8.46, 1.379, 8.038], [6.022, 3.766, 9.58], [5.801, 0.68, 12.086], [4.424, 7.41, 6.603], [7.975, 6.037, 10.421], [5.634, 8.903, 5.052], [4.386, 4.493, 12.054], [8.209, 2.562, 11.231], [9.16, 6.843, 7.396], [8.917, 5.226, 5.345], [2.701, 0.85, 9.59], [7.853, 7.484, 9.733], [3.354, 1.25, 6.534], [6.888, 8.104, 7.378], [9.5, 5.554, 10.211], [7.098, 3.296, 5.761], [4.581, 2.198, 6.022], [8.854, 0.055, 7.188], [1.655, 1.644, 15.765], [2.346, 2.126, 10.541], [1.863, 7.658, 7.48], [7.7, 6.213, 12.01], [2.218, 8.012, 12.132], [4.459, 10.435, 11.664], [8.114, 7.74, 5.11], [9.255, 1.606, 22.933], [6.646, 3.403, 18.877], [7.404, 5.228, 19.321], [6.446, 1.604, 22.983], [9.256, 5.109, 22.931], [5.262, 8.584, 19.098], [1.516, 3.355, 21.172], [4.011, 8.605, 22.934], [10.314, 3.385, 16.814], [9.096, 5.001, 14.569], [1.096, 10.359, 18.906], [0.05, 10.353, 22.56], [4.909, 0.272, 17.752], [3.667, 5.082, 17.765], [4.006, 1.611, 22.929], [4.356, 5.243, 15.772], [7.883, 1.606, 21.46], [4.803, 3.348, 18.152], [4.047, 6.854, 20.974], [10.158, 0.982, 18.259], [9.262, 8.607, 22.934], [2.494, 3.552, 17.027], [7.091, 0.23, 14.274], [4.003, 5.109, 22.935], [6.445, 5.104, 22.984], [4.041, 3.362, 20.974], [9.78, 8.158, 16.32], [5.3, 6.855, 22.56], [3.331, 1.622, 17.379], [2.634, 5.106, 21.458], [9.144, 1.443, 16.675], [5.969, 6.662, 15.929], [1.17, 6.889, 18.753], [6.766, 3.356, 21.17], [0.053, 6.855, 22.556], [9.652, 2.04, 14.712], [0.113, 8.643, 18.141], [2.342, 8.597, 19.374], [7.894, 3.17, 17.333], [9.292, 3.354, 20.976], [8.842, 4.901, 16.542], [0.544, 7.598, 13.486], [7.883, 5.106, 21.46], [3.8, 8.734, 17.762], [9.295, 10.354, 20.976], [1.196, 5.106, 22.981], [5.402, 6.215, 17.951], [6.588, 10.193, 18.894], [1.196, 1.604, 22.987], [6.452, 8.607, 22.986], [6.769, 10.354, 21.168], [5.295, 3.356, 22.558], [7.47, 0.18, 17.084], [2.452, 10.202, 17.317], [6.771, 6.857, 21.173], [5.303, 10.354, 22.558], [1.519, 10.356, 21.172], [4.045, 10.352, 20.977], [7.187, 1.568, 19.421], [9.296, 6.857, 20.974], [10.282, 6.153, 17.426], [2.638, 8.607, 21.46], [2.632, 1.606, 21.461], [2.455, 1.442, 19.189], [2.335, 5.267, 19.284], [1.522, 6.857, 21.166], [5.154, 8.576, 16.143], [0.046, 3.354, 22.56], [6.822, 4.598, 15.451], [7.887, 8.606, 21.461], [1.202, 8.604, 22.983], [7.711, 8.523, 19.301], [6.526, 7.018, 19.211], [10.319, 3.745, 13.478], [4.051, 6.1, 11.986], [0.41, 0.697, 14.354], [0.936, 7.694, 15.364], [7.389, 4.968, 13.554], [9.188, 7.842, 14.161], [5.901, 0.167, 15.797], [3.266, 0.696, 12.53], [5.192, 3.708, 15.092], [1.02, 9.4, 11.342], [7.536, 9.214, 12.114], [2.741, 6.982, 17.435], [7.702, 7.774, 13.088], [4.811, 1.994, 15.654], [9.951, 10.157, 15.787], [7.923, 6.882, 16.564], [6.494, 6.807, 14.04], [5.559, 4.202, 13.202], [0.586, 9.739, 13.133]]}, "structure_after_r2SCAN": {"cell_angstrom": [10.5, 10.5, 28.0], "elements": "Si O Si O O O O O O Si O O Si O O O Si O O O Si O O O Si O O O O O Si O Si Si Si Si Si Si O O O O O Si Si O O O Si O O Si O Si Si O O Si O Si O O O O Si O O O O O Si O O Hf O O O O O O O O Hf Hf O Hf O O Hf O O O O O O O O O Hf Hf Hf Hf Hf Hf Hf O Hf O O O O O Hf Hf Hf Hf O O O Hf O O O Hf O O O Hf O O O O O Hf Hf O O O O Hf O Hf O O Ga Sc O Ga O Ga O Sc O Ga Ga O O Ga O O O O O O", "tags": "00101001100001000111111100000101000011100011011011010110011001000110111021122122111211212121211222121211122111121121221122221122221212211212122111111111111111111111", "positions_angstrom": [[4.132, 8.754, 5.714], [2.688, 8.373, 5.013], [7.242, 0.128, 12.533], [7.721, 10.191, 6.076], [8.349, 1.133, 11.904], [3.812, 10.216, 6.322], [1.936, 1.716, 5.833], [0.975, 2.089, 12.781], [4.551, 8.866, 11.935], [5.612, 3.394, 6.426], [0.353, 2.418, 7.923], [10.269, 0.332, 6.429], [8.254, 7.881, 8.25], [9.38, 2.776, 10.115], [8.756, 3.938, 7.685], [3.432, 5.638, 8.133], [9.342, 2.672, 8.516], [1.485, 10.287, 9.786], [0.455, 5.785, 12.315], [6.81, 2.591, 10.318], [3.595, 7.646, 11.416], [6.93, 5.08, 9.649], [3.163, 3.572, 12.515], [1.438, 6.211, 9.738], [0.407, 1.832, 6.384], [3.043, 1.366, 8.102], [9.001, 9.326, 8.233], [4.945, 4.82, 6.003], [0.233, 7.231, 5.334], [10.318, 7.922, 11.087], [9.237, 6.753, 5.773], [3.483, 7.726, 9.781], [8.638, 3.799, 6.058], [2.546, 6.866, 8.758], [3.883, 5.871, 6.578], [1.753, 7.31, 5.86], [0.234, 6.353, 10.792], [2.435, 2.163, 12.109], [4.078, 0.202, 10.112], [9.83, 2.774, 5.557], [2.514, 5.866, 5.682], [5.71, 3.415, 8.031], [8.321, 3.692, 12.34], [1.195, 3.315, 15.848], [7.04, 8.724, 5.857], [4.692, 4.085, 10.465], [1.215, 4.282, 14.595], [8.46, 1.379, 8.038], [5.997, 3.77, 9.571], [5.782, 0.698, 12.088], [4.424, 7.41, 6.603], [8.0, 6.014, 10.361], [5.634, 8.903, 5.052], [4.347, 4.55, 11.977], [8.173, 2.561, 11.194], [9.16, 6.843, 7.396], [8.917, 5.226, 5.345], [2.688, 0.868, 9.578], [7.832, 7.469, 9.712], [3.354, 1.25, 6.534], [6.888, 8.104, 7.378], [9.517, 5.539, 10.106], [7.098, 3.296, 5.761], [4.581, 2.198, 6.022], [8.854, 0.055, 7.188], [1.6, 1.728, 15.572], [2.348, 2.168, 10.489], [1.863, 7.658, 7.48], [7.795, 6.212, 11.948], [2.161, 8.064, 12.052], [4.427, 10.478, 11.666], [8.114, 7.74, 5.11], [9.405, 1.682, 22.613], [6.61, 3.478, 18.63], [7.565, 5.282, 18.956], [6.596, 1.679, 22.663], [9.406, 5.184, 22.61], [5.323, 8.577, 18.739], [1.666, 3.43, 20.851], [4.161, 8.68, 22.614], [10.286, 3.487, 16.661], [9.074, 5.085, 14.483], [1.122, 10.443, 18.662], [0.2, 10.429, 22.239], [4.892, 0.301, 17.488], [3.673, 5.128, 17.497], [4.156, 1.687, 22.609], [4.307, 5.307, 15.51], [8.033, 1.681, 21.14], [4.804, 3.373, 17.833], [4.197, 6.93, 20.654], [10.188, 1.082, 18.048], [9.412, 8.682, 22.613], [2.474, 3.608, 16.828], [7.19, 0.054, 14.137], [4.153, 5.184, 22.614], [6.595, 5.18, 22.664], [4.191, 3.437, 20.654], [9.709, 8.246, 16.195], [5.45, 6.931, 22.24], [3.324, 1.681, 17.085], [2.785, 5.182, 21.138], [9.11, 1.524, 16.506], [5.913, 6.726, 15.717], [1.211, 6.966, 18.518], [6.916, 3.431, 20.85], [0.203, 6.931, 22.235], [9.594, 2.119, 14.563], [0.145, 8.725, 17.959], [2.414, 8.68, 19.086], [7.851, 3.194, 17.104], [9.442, 3.43, 20.656], [8.8, 4.98, 16.466], [0.504, 7.648, 13.408], [8.033, 5.181, 21.139], [3.79, 8.816, 17.477], [9.445, 10.429, 20.656], [1.346, 5.181, 22.661], [5.451, 6.157, 17.732], [6.562, 10.26, 18.652], [1.346, 1.68, 22.667], [6.602, 8.682, 22.665], [6.919, 10.43, 20.848], [5.445, 3.431, 22.237], [7.45, 0.225, 16.867], [2.431, 10.272, 17.032], [6.921, 6.932, 20.853], [5.453, 10.429, 22.238], [1.669, 10.431, 20.851], [4.196, 10.428, 20.657], [7.163, 1.65, 19.138], [9.446, 6.932, 20.653], [10.246, 6.255, 17.267], [2.788, 8.682, 21.14], [2.782, 1.681, 21.14], [2.524, 1.505, 18.918], [2.37, 5.334, 19.013], [1.672, 6.933, 20.846], [5.117, 8.63, 15.85], [0.196, 3.43, 22.24], [6.781, 4.673, 15.315], [8.038, 8.681, 21.141], [1.352, 8.679, 22.663], [7.776, 8.624, 18.991], [6.664, 7.075, 18.849], [10.278, 3.834, 13.364], [4.011, 6.154, 11.932], [0.343, 0.758, 14.209], [0.882, 7.77, 15.266], [7.389, 5.019, 13.463], [9.143, 7.914, 14.041], [5.885, 0.18, 15.568], [3.246, 0.772, 12.51], [5.178, 3.751, 14.922], [0.936, 9.42, 11.237], [7.499, 9.202, 11.866], [2.772, 7.04, 17.169], [7.689, 7.824, 12.933], [4.804, 2.016, 15.393], [9.916, 10.227, 15.631], [7.846, 6.99, 16.43], [6.455, 6.864, 13.85], [5.558, 4.243, 13.058], [0.513, 9.783, 13.011]]}, "run_times": ["melt and quench of 2 cells with the learned potential PET-MAD, 64 runs (164 atoms): 2,055 to 5,384 s each on 4 vCPUs (AMD EPYC, Intel Xeon).", "r²SCAN relaxation, 128 runs (164 atoms): 103 to 858 s each on 16 vCPUs (AMD EPYC, Intel Xeon).", "HSE06 single point, 4 runs (164 atoms): 388 to 704 s each on 16 vCPUs (AMD EPYC, Intel Xeon)."]}